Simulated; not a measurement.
{"what": "the Si 2p, Hf 4f, Zr 3d and O 1s XPS lines at a defect", "defect": "a vacancy of O", "place": "0.8 Å into the amorphous SiO₂ from interface 3, the second interface of SiO₂ with Hf₀.₅Zr₀.₅O₂", "stack": "Hf₀.₅Zr₀.₅O₂/SiO₂ on Si(001)", "series": ["XPS lines: the O vacancy in a stack of Hf₀.₅Zr₀.₅O₂/SiO₂ on Si(001), by its depth at interface 3, the second interface of SiO₂ with Hf₀.₅Zr₀.₅O₂"], "model": "The clean cell has 289 atoms and is 10.9 × 10.9 Å in the plane. It repeats 16 Å of Si, 6 Å of amorphous SiO₂, 10 Å of amorphous Hf₀.₅Zr₀.₅O₂ and 6 Å of amorphous SiO₂, with no vacuum. The cell is a periodic stack of 16 Å of Si(001), at its own r²SCAN lattice in the plane, and 10 Å of amorphous Hf₀.₅Zr₀.₅O₂, of about 7.5 g/cm³, with 6 Å of amorphous SiO₂ between them on each side. The channel's two faces have 24 Si–O and 4 Si–H bonds, and 2 Si–Si between their own atoms. The film has just enough oxygen to close every shell. The learned potentials NEP89 and PET-MAD melted the film and cooled it over about 160 ps, with restraints that kept the faces' chosen bonds, the layers and a small dipole, and kept it from crystallising. It was chosen from several such quenches for a clean gap and a weak field in the channel, in r²SCAN, as HfO₂/SiO₂ on Si(001), whose elements were then changed. r²SCAN made and undid 12 defects in it, to let it settle, and relaxed its atoms and its period. A real interface has many local structures, and this is only one model.", "method": "XPS binding energies by ΔSCF in VASP 6.6.1, with plane waves to 420 eV and PAW potentials, in the screened hybrid HSE06, the meta-GGA r²SCAN and the GGA PBEsol, each self-consistent. A binding energy is the total energy with one core electron taken from one atom, less the ground state's, with the atoms held. The valence electrons relax about the hole. The hole is spherical and has no spin, and the other core electrons are frozen, so there are no multiplets, spin–orbit splittings, satellites or widths. The structures were relaxed beforehand in our DFT code's HSE06. The runs have the one k-point (¼, ¼, ¼). The electron leaves the cell, and the hole's periodic images are removed by this study's own solution of Komsa and Pasquarello's model, with the layers' calculated optical permittivities. That leaves a lone hole at its nearest interface, with the thick layer on each side going on for ever, and with any layer of under 8.5 Å between them as it is. No layer has free carriers. The defect has the lowest form that a search found near its site, from starts that were built by rule or proposed by learned potentials. It's named as it was built, and its bonds show what it became. Only a few of the added and near atoms have a hole. Most near ones were picked for a bond to an added atom or for the largest change of their potential in our DFT code, so they aren't typical. Each charge has the spin that a search for lower electronic states found in our DFT code, and keeps it with the hole. Of the charges that stayed at the defect, those given are up to three that HSE06 has lowest as the Fermi level crosses the gap of Si, with the one at its top, and the neutral one of a bare O vacancy. None under −4 was tried, and those over +4 only for some impurities and added protons. The defect's own images are removed by that model too, with static permittivities, and its cell is lined up with the clean stack at the far atoms. The PAW files are H, Hf_sv_GW, O, Si_GW and Zr_sv. VASP's warning from BRMIX comes once, as a charged cell's run starts from neutral atoms' densities, and is harmless there. Where mixing didn't settle, a run went on by direct minimisation, and any error from FEXCP is that first try's.", "known_errors": "Against measurements, this study's HSE06 values (r²SCAN's at metals) were off on average by 0.32 eV (28.4%) in 55 shifts of atoms at interfaces or defects (with the right sign in 50 of the 51 of 0.3 eV or more), 0.33 eV (12.1%) in 16 shifts between layers (with the right sign in 16 of the 16 of 0.3 eV or more) and 0.42 eV (42% of a typical shift of 1 eV) in 38 lines counted from another element's or from a metal's Fermi level. Our marks are 25% with nine right signs in ten for each of the first two groups, and 0.5 eV for the third. By those, the first misses. Without GeO₂'s values, whose miss led us to change Ge's PAW file, the first group was 0.29 eV (26.6%) off, and the first misses. 49 more measured values have no calculated one. A measured peak's assignment to a bonding is itself often inferred, and some were measured on another shell, as Ga's and Ge's 3d. Of the shifts in the first two groups, Si's 36 were 0.20 eV (10.8%) off; O's 12 were 0.50 eV (32.1%) off. As a test of the frozen core, HSE06's shifts between gas molecules were set against all-electron ΔSCF in PySCF: Si 2p was, on average over 5 shifts, 0.26 eV (12%) too large; Hf 4f was, on average over 3 shifts, 0.29 eV (21%) too large; Zr 3d was, in one shift, 0.09 eV (4%) too large; O 1s was, on average over 15 shifts, 0.02 eV (1%) off. In r²SCAN, a cell of twice the area moved six shifts in three clean stacks by up to 0.04 eV (4% of a shift of 1 eV), and a 4 × 4 mesh of k-points by up to 0.01. A shift between two layers includes this model's interface dipole. Its error can only be judged from the band offsets, which have the functional's own error too. In our DFT code's HSE06 its barrier for holes from Si into amorphous SiO₂, as a mean over its interfaces, is 0.60 eV (13%) under the median of 4 laboratories' measurements. Over this study's defects the size checks average 0.02, 0.03 and 0.07 eV at charges 0, ±1 and ±2 (about 9, 3 and 6% of the initial-state changes), though far-reaching forms have none. At ±3 and ±4, where few have one, the correction for the defect's images averages 0.4 eV (25%). No higher charge has one, so those are the least sure. ", "notes": ["With the defect in charge 0, a neighbouring O has moved into the vacant site; O192 lies 1.7 Å from its own site in the clean stack; O192 has moved onto the site of O145.", "A hole and its periodic images can pull an empty level under the filled ones, and the lowest state then has electrons in that level, which sudden photoemission need not put there. Where that happened or was likely, or the run didn't settle, the value is instead that of the state which direct minimisation reaches from the ground state's orbitals, with no empty bands, of which VASP warns. That is so in HSE06, r²SCAN and PBEsol for Hf150 in the clean stack, Hf141 in the clean stack, Hf122 in the clean stack, Zr174 in the clean stack, Zr283 in the clean stack, Zr136 in the clean stack, O270 in the clean stack, Hf266 in the clean stack, Zr278 in the clean stack, Hf266 in charge 0 and Zr278 in charge 0, and in r²SCAN and PBEsol for O196 in the clean stack and O142 in the clean stack."], "conventions": "A shift is positive where the binding energy is higher, and counts from a layer's mean line in the clean stack: Si 2p from that of the Si, Hf 4f and Zr 3d from that of the amorphous Hf₀.₅Zr₀.₅O₂ and O 1s from that of the amorphous SiO₂ between interfaces 1 and 2. A mean line is that of the layer's regular inner atoms, with their mean initial state and the mean screening of up to three of them. A shift's initial-state part is that of the core's Kohn–Sham level in the ground state, and its final-state part is the rest, which comes from how the hole is screened. Each binding energy is calculated as a difference from the same line in a gas, and put on an absolute scale by the measured Si 2p at 107.3 eV in SiH₄ (as given in Ozaki, arXiv:1607.05544, 2016) and O 1s at 539.9 eV in H₂O (as given in Huang, J. Chem. Theory Comput., 20, 7990, 2024). A shift uses no measured value. The valence edge of Si is its bulk's, at the layer's middle in the clean stack, in each functional's own bands, and a crystal's includes spin–orbit coupling. Its distance from this cell's last filled level is our DFT code's, with r²SCAN's for PBEsol. A measurement from the Fermi level is higher by that level's height over the edge. An IAO charge is an atom's charge in our DFT code's intrinsic atomic orbitals, in HSE06, without the hole. Atoms keep their numbers in the clean stack. A depth counts from the plane that divides two layers, which an interface's own atoms can lie on either side of. Interface 1 is the upper (001) face of Si under SiO₂. Interface 2 is the first interface of SiO₂ with Hf₀.₅Zr₀.₅O₂. Interface 3 is the second interface of SiO₂ with Hf₀.₅Zr₀.₅O₂. Interface 4 is the lower (001) face of Si under SiO₂. Added atoms follow the last. A change is an atom's binding energy with the defect, less its own in the clean stack. Places in Å count from the defect's centre, with z across the layers. A size check is what a cell of twice the area, relaxed again, would add to a line's initial-state part, going by the potential at that atom in our DFT code's HSE06. The values don't include it.", "mean_lines_of_the_clean_stack": [{"line": "Si 2p", "layer": "Si", "inner_atoms": 64, "of_which_a_hole_counts_in_the_mean": 1, "shift_eV": "the zero", "Si 2p binding energy from the valence edge of Si, eV": {"HSE06": 99.13, "r²SCAN": 99.28, "PBEsol": 99.59}, "standard_deviation_of_their_initial_state_shifts_in_PBEsol_eV": 0.07, "slope_of_the_layer's_initial_state_shifts_along_z_in_PBEsol_eV_per_nm": 0.03, "part of the line that is screening by the other layers, in the continuum model, eV": 0.02}, {"line": "Si 2p", "layer": "amorphous SiO₂ between interfaces 1 and 2", "inner_atoms": 9, "of_which_a_hole_counts_in_the_mean": 3, "shift_eV": {"HSE06": 3.72, "r²SCAN": 3.81, "PBEsol": 3.43}, "Si 2p binding energy from the valence edge of Si, eV": {"HSE06": 102.85, "r²SCAN": 103.09, "PBEsol": 103.02}, "standard_deviation_of_their_initial_state_shifts_in_PBEsol_eV": 0.22, "slope_of_the_layer's_initial_state_shifts_along_z_in_PBEsol_eV_per_nm": -0.39, "part of the line that is screening by the other layers, in the continuum model, eV": -0.54}, {"line": "O 1s", "layer": "amorphous SiO₂ between interfaces 1 and 2", "inner_atoms": 14, "of_which_a_hole_counts_in_the_mean": 3, "shift_eV": "the zero", "O 1s binding energy from the valence edge of Si, eV": {"HSE06": 531.98, "r²SCAN": 532.29, "PBEsol": 532.45}, "standard_deviation_of_their_initial_state_shifts_in_PBEsol_eV": 0.16, "slope_of_the_layer's_initial_state_shifts_along_z_in_PBEsol_eV_per_nm": -0.39, "part of the line that is screening by the other layers, in the continuum model, eV": -0.53}, {"line": "Hf 4f", "layer": "amorphous Hf₀.₅Zr₀.₅O₂", "inner_atoms": 7, "of_which_a_hole_counts_in_the_mean": 3, "shift_eV": "the zero", "Hf 4f binding energy from the valence edge of Si, less that of gaseous HfF₄ from the vacuum, eV": {"HSE06": -8.46, "r²SCAN": -8.16, "PBEsol": -8.05}, "standard_deviation_of_their_initial_state_shifts_in_PBEsol_eV": 0.22, "slope_of_the_layer's_initial_state_shifts_along_z_in_PBEsol_eV_per_nm": 0.14, "part of the line that is screening by the other layers, in the continuum model, eV": 0.01}, {"line": "Zr 3d", "layer": "amorphous Hf₀.₅Zr₀.₅O₂", "inner_atoms": 8, "of_which_a_hole_counts_in_the_mean": 3, "shift_eV": "the zero", "Zr 3d binding energy from the valence edge of Si, less that of gaseous ZrF₄ from the vacuum, eV": {"HSE06": -8.63, "r²SCAN": -8.32, "PBEsol": -8.22}, "standard_deviation_of_their_initial_state_shifts_in_PBEsol_eV": 0.2, "slope_of_the_layer's_initial_state_shifts_along_z_in_PBEsol_eV_per_nm": 0.14, "part of the line that is screening by the other layers, in the continuum model, eV": 0.01}, {"line": "O 1s", "layer": "amorphous Hf₀.₅Zr₀.₅O₂", "inner_atoms": 27, "of_which_a_hole_counts_in_the_mean": 3, "shift_eV": {"HSE06": -1.46, "r²SCAN": -1.52, "PBEsol": -1.44}, "O 1s binding energy from the valence edge of Si, eV": {"HSE06": 530.52, "r²SCAN": 530.77, "PBEsol": 531.01}, "standard_deviation_of_their_initial_state_shifts_in_PBEsol_eV": 0.22, "slope_of_the_layer's_initial_state_shifts_along_z_in_PBEsol_eV_per_nm": 0.14, "part of the line that is screening by the other layers, in the continuum model, eV": 0.01}, {"line": "Si 2p", "layer": "amorphous SiO₂ between interfaces 3 and 4", "inner_atoms": 8, "of_which_a_hole_counts_in_the_mean": 3, "shift_eV": {"HSE06": 3.92, "r²SCAN": 4.01, "PBEsol": 3.6}, "Si 2p binding energy from the valence edge of Si, eV": {"HSE06": 103.05, "r²SCAN": 103.29, "PBEsol": 103.19}, "standard_deviation_of_their_initial_state_shifts_in_PBEsol_eV": 0.53, "slope_of_the_layer's_initial_state_shifts_along_z_in_PBEsol_eV_per_nm": -0.11, "part of the line that is screening by the other layers, in the continuum model, eV": -0.56}, {"line": "O 1s", "layer": "amorphous SiO₂ between interfaces 3 and 4", "inner_atoms": 16, "of_which_a_hole_counts_in_the_mean": 3, "shift_eV": {"HSE06": 0.0, "r²SCAN": -0.01, "PBEsol": -0.03}, "O 1s binding energy from the valence edge of Si, eV": {"HSE06": 531.97, "r²SCAN": 532.28, "PBEsol": 532.43}, "standard_deviation_of_their_initial_state_shifts_in_PBEsol_eV": 0.32, "slope_of_the_layer's_initial_state_shifts_along_z_in_PBEsol_eV_per_nm": -0.11, "part of the line that is screening by the other layers, in the continuum model, eV": -0.56}], "the_same_atoms_in_the_clean_stack": [{"atom": "Si198", "place": "0.9 Å into the amorphous SiO₂ from interface 3", "bonds_angstrom": {"O280": 1.592, "O223": 1.63, "O145": 1.651, "O192": 1.688}, "iao_charge": 1.77, "Si 2p shift, eV": {"HSE06": 3.9, "r²SCAN": 3.96, "PBEsol": 3.55}, "parts_of_PBEsol's_shift_eV": {"initial_state": 1.66, "final_state": 1.89}}, {"atom": "Hf266", "place": "0.8 Å into the amorphous SiO₂ from interface 3", "bonds_angstrom": {"O184": 1.951, "O155": 1.995, "O187": 2.083, "O145": 2.106, "O219": 2.155, "O192": 2.485}, "iao_charge": 1.65, "Hf 4f shift, eV": {"HSE06": 0.59, "r²SCAN": 0.57, "PBEsol": 0.56}, "parts_of_PBEsol's_shift_eV": {"initial_state": 0.3, "final_state": 0.26}}, {"atom": "Zr278", "place": "0.3 Å into the amorphous SiO₂ from interface 3", "bonds_angstrom": {"O157": 1.956, "O184": 2.043, "O235": 2.098, "O226": 2.142, "O191": 2.245, "O186": 2.265, "O145": 2.419}, "iao_charge": 1.66, "Zr 3d shift, eV": {"HSE06": 0.05, "r²SCAN": 0.08, "PBEsol": 0.08}, "parts_of_PBEsol's_shift_eV": {"initial_state": -0.09, "final_state": 0.17}}, {"atom": "O192", "place": "0.6 Å into the amorphous SiO₂ from interface 3", "bonds_angstrom": {"Si166": 1.668, "Si198": 1.688, "Hf266": 2.485}, "bond_angles_degrees": [93, 129, 133], "iao_charge": -0.91, "O 1s shift, eV": {"HSE06": 0.53, "r²SCAN": 0.49, "PBEsol": 0.46}, "parts_of_PBEsol's_shift_eV": {"initial_state": 0.72, "final_state": -0.26}}], "with_the_defect": [{"charge": "0", "net_spin_moment_mu_B": 0, "Fermi levels at which our DFT code's HSE06 has it lowest of the charges that stayed at the defect, in eV over the valence edge of Si where that layer comes nearest, in a gap of 1.13 eV": [0.0, 1.13], "place": "0.8 Å into the amorphous SiO₂ from interface 3", "new_bonds_angstrom": {"Si166–Si198": 2.35}, "broken_bonds_angstrom": {"Si166–O192": 3.17}, "atoms_with_a_hole": [{"atom": "Si198", "which": "2.1 Å from the defect's centre", "place": "0.8 Å into the amorphous SiO₂ from interface 3", "bonds_angstrom": {"O280": 1.618, "O192": 1.63, "O223": 1.631, "Si166": 2.352}, "iao_charge": 1.36, "Si 2p shift, eV": {"HSE06": 2.49, "r²SCAN": 2.54, "PBEsol": 2.28}, "parts_of_PBEsol's_shift_eV": {"initial_state": 0.67, "final_state": 1.61}, "change_eV": {"HSE06": -1.41, "r²SCAN": -1.42, "PBEsol": -1.28}, "parts_of_PBEsol's_change_eV": {"initial_state": -0.99, "final_state": -0.29}, "size_check_eV": -0.04}, {"atom": "Hf266", "which": "2.2 Å from the defect's centre", "place": "0.8 Å into the amorphous SiO₂ from interface 3", "bonds_angstrom": {"O184": 1.931, "O192": 1.972, "O155": 1.979, "O187": 2.062, "O219": 2.166}, "iao_charge": 1.62, "Hf 4f shift, eV": {"HSE06": 0.22, "r²SCAN": 0.21, "PBEsol": 0.22}, "parts_of_PBEsol's_shift_eV": {"initial_state": -0.07, "final_state": 0.29}, "change_eV": {"HSE06": -0.37, "r²SCAN": -0.36, "PBEsol": -0.34}, "parts_of_PBEsol's_change_eV": {"initial_state": -0.37, "final_state": 0.03}, "size_check_eV": -0.05}, {"atom": "Zr278", "which": "2.6 Å from the defect's centre", "place": "0.2 Å into the amorphous SiO₂ from interface 3", "bonds_angstrom": {"O157": 1.963, "O184": 2.024, "O235": 2.077, "O226": 2.106, "O191": 2.167, "O186": 2.172}, "iao_charge": 1.65, "Zr 3d shift, eV": {"HSE06": 0.04, "r²SCAN": 0.06, "PBEsol": 0.06}, "parts_of_PBEsol's_shift_eV": {"initial_state": -0.11, "final_state": 0.17}, "change_eV": {"HSE06": -0.01, "r²SCAN": -0.02, "PBEsol": -0.02}, "parts_of_PBEsol's_change_eV": {"initial_state": -0.01, "final_state": -0.01}, "size_check_eV": 0.02}, {"atom": "O192", "which": "0.8 Å from the defect's centre", "place": "0.8 Å into the amorphous SiO₂ from interface 3", "bonds_angstrom": {"Si198": 1.63, "Hf266": 1.972}, "bond_angles_degrees": [142], "iao_charge": -0.85, "O 1s shift, eV": {"HSE06": -1.04, "r²SCAN": -1.06, "PBEsol": -1.02}, "parts_of_PBEsol's_shift_eV": {"initial_state": -0.23, "final_state": -0.79}, "change_eV": {"HSE06": -1.57, "r²SCAN": -1.55, "PBEsol": -1.48}, "parts_of_PBEsol's_change_eV": {"initial_state": -0.96, "final_state": -0.52}, "size_check_eV": -0.04}], "near_atoms_angstrom": {"O192": [0.47, 0.59, -0.01], "Si198": [2.07, 0.28, 0.0], "Hf266": [-0.82, 2.09, 0.04], "Zr278": [-2.42, -0.81, -0.55], "O157": [-2.15, -0.68, 1.39], "O184": [-2.36, 1.2, -0.72], "O280": [2.4, -1.09, -0.8], "O209": [0.62, -2.61, 0.89], "O155": [-1.36, 1.75, 1.91], "O235": [-1.34, -2.56, -0.87], "O223": [2.64, 0.06, 1.51], "O219": [-0.39, 2.58, -2.03], "O226": [-1.89, -0.87, -2.59], "Si181": [0.0, -3.32, -0.43], "Si203": [-2.24, 0.51, 2.48], "Si166": [3.02, 2.19, -0.98], "O159": [1.0, -3.4, -1.72]}, "PBEsol's initial-state changes of the near atoms' lines, with no hole, eV": {"O192 1s": -0.96, "Si198 2p": -0.99, "Hf266 4f": -0.37, "Zr278 3d": -0.01, "O157 1s": 0.21, "O184 1s": 0.29, "O280 1s": -0.19, "O209 1s": -0.1, "O155 1s": -0.01, "O235 1s": 0.11, "O223 1s": -0.32, "O219 1s": -0.04, "O226 1s": 0.11, "Si181 2p": -0.02, "Si203 2p": 0.04, "Si166 2p": -0.65, "O159 1s": 0.0}}], "agreement_of_the_functionals_on_the_changes": {"margin": 0.1, "all methods": {"on_each_atom's_sign": {"agree": 3, "disagree": 0, "too_close_to_tell": 1}, "on_each_pair's_order": {"agree": 6, "disagree": 0}}, "r²SCAN against HSE06": {"on_each_atom's_sign": {"agree": 3, "disagree": 0, "too_close_to_tell": 1}, "on_each_pair's_order": {"agree": 6, "disagree": 0}, "mean_difference": 0.0025, "mean_absolute_difference_as_percent_of_the_mean_size": 1.5, "mean_absolute_difference_in_changes_between_atoms_as_percent_of_their_mean_size": 1.9}, "PBEsol against HSE06": {"on_each_atom's_sign": {"agree": 3, "disagree": 0, "too_close_to_tell": 1}, "on_each_pair's_order": {"agree": 6, "disagree": 0}, "mean_difference": 0.06, "mean_absolute_difference_as_percent_of_the_mean_size": 7.7, "mean_absolute_difference_in_changes_between_atoms_as_percent_of_their_mean_size": 8.4}}, "median minutes for one hole on 32 CPUs, with each functional starting from the last one's orbitals": {"PBEsol": 5.8, "r²SCAN": 8.0, "HSE06": 70.1}, "run_times": ["single points of the ground state in VASP, in PBEsol, then r²SCAN, then HSE06, 2 runs (288 to 289 atoms): 4,584 to 6,890 s each on 32 vCPUs (AMD EPYC, Intel Xeon).", "single points with a core hole in VASP, in PBEsol, then r²SCAN, then HSE06, 20 runs (288 to 289 atoms): 3,280 to 9,223 s each on 32 vCPUs (AMD EPYC, Intel Xeon).", "single points with a core hole and no empty bands in VASP, from PBEsol's ground state, in PBEsol, then r²SCAN, then HSE06, 11 runs (288 to 289 atoms): 13,271 to 26,585 s each on 32 vCPUs (AMD EPYC, Intel Xeon).", "single points with a core hole and no empty bands in VASP, from PBEsol's ground state, in PBEsol, then r²SCAN, 3 runs (289 atoms): 1,214 to 1,430 s each on 32 vCPUs (AMD EPYC)."]}